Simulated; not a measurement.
{"formula": "TiRh", "space_group": "P4/mmm", "property": "sound speeds, the Debye temperature, and rough estimates of the thermal conductivity", "method": {"name": "Christoffel's equation for sound, starting from the crystal as relaxed in LAK", "program": "VASP 6.6.1", "in_general": "The elastic constants, from strained cells in the ground state's own method, give the speeds and the Debye temperature. Cahill's model gives the conductivity of a glass, and Slack's formula a rough one for the crystal, with no scattering calculated and the anharmonicity guessed from Poisson's ratio. In our test on 51 measured crystals, with r²SCAN's elastic constants, Slack's was typically off by a factor of 2.6, either way. The ground state's own program gives the stresses. Our own scripts fit the elastic constants to them, and apply the published formulas."}, "caution": "Some of these results are doubtful; see the notes after them.", "structure": {"cell": {"a": 2.988, "c": 3.429}, "sites": [["Ti", "1a", 0, 0, 0], ["Rh", "1d", 0.5, 0.5, 0.5]], "relaxed_in": "LAK", "starting_structure": "a calculated one from the Materials Project"}, "values": {"longitudinal_sound_speed_of_a_polycrystal_in_km/s": null, "shear_sound_speed_of_a_polycrystal_in_km/s": null, "Debye_mean_of_the_sound_speeds_in_km/s": null, "highest_sound_speed_in_any_direction_in_km/s": null, "lowest_sound_speed_in_any_direction_in_km/s": null, "acoustic_impedance_of_a_polycrystal_in_MRayl": null, "Debye_temperature_from_the_elastic_constants_in_K": null, "least_lattice_thermal_conductivity_at_300_K_by_Cahill's_model_in_W/(m_K)": null, "lattice_thermal_conductivity_at_300_K_by_Slack's_formula_in_W/(m_K)": null}, "notes_on_the_results": {"notes": ["Sound, from the elastic constants by VASP's LAK: not settled. A strained cell lies 0.6 meV per atom lower than it would if its stress were linear in the strain, so the stresses give no reliable elastic constants. That can happen where a strain lets an open shell's orbitals or spins settle into another state, or where the crystal is near an instability."]}, "run_times": {"this_calculation": ["The learned potential PET-OMat, finite-difference Hessian to precondition DFT's relaxation, 6 runs (4 atoms): 1 s each on 4 vCPUs (Intel Xeon), summing to 6 s.", "VASP, LAK relaxation in a fixed cell for the elastic constants, 6 runs (4 atoms, 6,875 k-points, spin-polarised, 1 step): 18 min to 1.9 h each on 32 vCPUs, summing to 4.9 h.", "Together these used 158 vCPU-hours."]}}